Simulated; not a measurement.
{"formula": "Sc3InN", "space_group": "Pm-3m", "property": "surface energy and work function", "of": {"face": "(1 1 0)", "terminations": ["ScInN, with 2 Sc at 1.58 Å beneath it as cut", "2 Sc, with ScInN at 1.57 Å beneath it as cut"]}, "method": {"name": "r²SCAN on a slab", "program": "dft", "known_error": "In our r²SCAN tests, work functions were 0.2 eV too low on average and up to 0.7 (37 faces of 16 crystals), and five elements' mean surface energies within 21% of measurement; compounds' are untested."}, "notes": ["The surface stress is rough: in our test on one face of a metal, it went from 0.8 to 1.9 N/m with the mesh and the thickness.", "The cut breaks 21.4 Sc–In (3.15 Å), 21.4 Sc–Sc (3.15 Å) and 7.1 Sc–N (2.23 Å) bonds per nm², for the two new faces together.", "The slab's two sides differ, so its energy and stress are their means, and any pair of numbers is in the order of the terminations.", "The slab is bare and stoichiometric. A learned potential (PET-OMat) chose its cut and starting positions, from which r²SCAN relaxed it, with its middle held. A reconstruction may have been missed, and no other thickness was tried."], "structure": {"cell": {"a": 4.455}, "sites": [["Sc", "3c", 0, 0.5, 0.5], ["In", "1a", 0, 0, 0], ["N", "1b", 0.5, 0.5, 0.5]], "relaxed_in": "r²SCAN", "starting_structure": "a measured one from the Crystallography Open Database", "slab": {"atoms": 25, "thickness_A": 15.7, "surface_cell": {"a": 4.45, "b": 6.3, "gamma": 90.0}}}, "values": {"mean_surface_energy_J_per_m2": 1.96, "work_function_eV": [3.61, 2.91], "mean_tensile_surface_stress_averaged_over_directions_N_per_m": 1.2, "outer_atoms_move_out_from_slab_middle_A": [{"Sc": 0.13, "In": -0.11, "N": -0.2}, {"Sc": -0.03}]}, "ground_state": {"method": "r²SCAN", "program": "dft", "energy_above_hull_meV_per_atom": 0, "magnetic_order": "none"}, "notes_on_the_results": {"notes": ["Another cut of this face gives 1.86 J/m²."]}, "run_times": {"this_property": ["The learned potential PET-OMat, first guess at the structure, which DFT may not use (5 atoms): 9 s on 4 vCPUs (AMD EPYC).", "The learned potential PET-OMat, screening and relaxations of candidate slabs, 3 runs (at most 112 atoms): from 24 s (1 face) to 63 s (7 faces) on 16 vCPUs (Intel Xeon), summing to 1.9 min.", "r²SCAN relaxation in a fixed cell, 5 runs (cell with vacuum): from 75 s (15 atoms, 81 k-points, 5 steps) to 19 min (60 atoms, 24 k-points, 6 steps) on 16 vCPUs, summing to 31 min.", "r²SCAN single point, 4 runs: from 24 s (5 atoms, 2,535 k-points) to 72 s (15 atoms, 169 k-points, cell with vacuum) on 4 vCPUs (Intel Xeon), summing to 3.7 min.", "r²SCAN single point, 5 runs: from 39 s (30 atoms, 81 k-points, cell with vacuum) to 4.1 min (60 atoms, 45 k-points, cell with vacuum) on 16 vCPUs, summing to 8.4 min.", "Together these used 11 vCPU-hours.", "These runs were for 5 cuts of its faces together."]}}